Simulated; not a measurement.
{"formula": "NiPdSi2", "space_group": "P2_1/m", "property": "electric field gradients and quadrupole couplings", "method": {"name": "r²SCAN", "program": "our DFT code", "known_error": "In our tests on 74 crystals, 83 quadrupole couplings of various elements lay typically 10% from the measured ones, and within 25% four times in five, though small ones can be far off."}, "notes": ["The gradients are for atoms at rest. Vzz is the tensor's principal value of largest size. A coupling is the size of eQVzz/h, for the isotope's tabulated quadrupole moment Q (Stone, IAEA, INDC(NDS)-0833, 2021). A site's number counts its element's sites in the structure's order.", "The gradient at Pd is what is left of large parts that cancel. In our repeats of gradients over 0.3 × 10²¹ V/m² that passed our other checks, our DFT code's and VASP's sizes differed by over a quarter at 3 of 36 sites of Pd and 12 of 55 of Pt.", "The gradient at Ni is less sure than the known error says. In our repeats of gradients over 0.3 × 10²¹ V/m² that passed our other checks, our DFT code's and VASP's sizes differed by over a quarter at 17 of 48 sites of Ni and 12 of 44 of Ir, against 4% of all others."], "caution": "Some of these results are doubtful; see the notes after them.", "values": {"sites": {"Ni": {"Vzz_1e21_V_per_m2": -2.24, "asymmetry": 0.35, "Vzz_axis": "along a", "isotope": "61Ni", "quadrupole_coupling_size_MHz": 8.76, "highest_NQR_line_MHz": 4.47}, "Pd": {"Vzz_1e21_V_per_m2": 4.13, "asymmetry": 0.41, "isotope": "105Pd", "quadrupole_coupling_size_MHz": 66.0, "highest_NQR_line_MHz": 19.2}, "Si1": {"Vzz_1e21_V_per_m2": -1.64, "asymmetry": 0.86}, "Si2": {"Vzz_1e21_V_per_m2": -2.39, "asymmetry": 0.68}}}, "structure": {"cell": {"a": 5.359, "b": 3.41, "c": 5.86, "beta": 90.45}, "sites": [["Ni", "2e", 0.0071, 0.25, 0.3098], ["Pd", "2e", 0.5031, 0.25, 0.1958], ["Si", "2e", 0.1587, 0.25, 0.9208], ["Si", "2e", 0.704, 0.25, 0.578]], "relaxed_in": "r²SCAN", "starting_structure": "an ordered model of a disordered alloy, made by putting other elements into a structure from the Materials Project or the Crystallography Open Database and relaxing it with the learned potential PET-OMat"}, "ground_state": {"method": "r²SCAN", "program": "our DFT code", "energy_above_hull_meV_per_atom": 38, "magnetic_order": "none"}, "notes_on_the_results": {"notes": ["By Löwdin's projections, Ni's d orbitals hold 8.88 electrons, and dxy + dx²−y² − (dxz + dyz)/2 − dz² is −0.04, with z along the axis of Vzz. These counts move charge from anions to cations, so they compare only between sites with like neighbours, and to about 0.03 electron. A positive imbalance makes Vzz more positive, but uneven p orbitals, which aren't counted, often outweigh it.", "At Pd, Si1 and Si2, a coarser mesh of k-points may change the gradient by up to a quarter, or by 0.04 × 10²¹ V/m² where it is small.", "Where the asymmetry is near 1, Vzz's sign and axis say little.", "The remaining notes are on the crystal's structure and ground state.", "Another structure of this formula, one from the Materials Project in space group Pmc2_1, lies 9 meV per atom below the crystal."]}, "run_times": {"this_property": ["Our DFT code, r²SCAN single point with electric field gradients, 2 runs (8 atoms): 13 s (1,680 k-points) and 20 s (3,520 k-points) on 16 vCPUs (AMD EPYC).", "Our DFT code, r²SCAN single point (8 atoms, 800 k-points): 12 s on 16 vCPUs (AMD EPYC).", "Together these used 12 vCPU-minutes."]}}